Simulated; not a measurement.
{"formula": "Pa3WN7", "space_group": "C222_1", "property": "orbital make-up of the electronic states", "method": {"name": "r²SCAN, with Löwdin's projections of the states", "program": "our DFT code", "known_error": "In our tests on 61 crystals, our DFT code and VASP agreed within 0.05 eV on a centre and 1 point on a share nine times in ten, but another choice of orbitals often changes a share by 10 to 60% of itself, and typically moves a centre by 0.1 eV, or by 0.3 for an early metal's d and 0.7 for a metal's p."}, "notes": ["Our DFT code projects the states on free atoms' orbitals, made orthogonal by Löwdin's method, and our own script averages over energy, so counts and shares are approximate.", "A shell's centre is the mean energy of the middle 80% of its filled states, over all its element's atoms, and its marks are the means around their 10% and 90% points. Its count includes its share of the bonds, so a formally empty shell has one too.", "What a shell has below the lowest energy that is counted, as in the 2s bands of N, O and F, is left out, so its count can be short.", "Energies are from the valence-band top, and states are counted down to −12 eV. A shell may have gaps between its marks, so its centre is a mean and needn't be a level. Weight in a distant band can pull a mark far out, and the centre too.", "In reality the 5f states of Pa are much changed by spin–orbit coupling and by correlation, which are left out, so their figures are only a rough guide.", "The shares of the highest filled and the lowest empty state are means over any states that are degenerate with them. Those within 0.3 eV can differ, since a flatter band nearby can outweigh that state.", "The rest of the states lies in shells that aren't named, such as most elements' outer s, or in no orbital, as between the atoms. Most metals' empty p shells aren't projected on, so their neighbours' counts and shares take in part of that weight.", "The d shell of Pa is wide enough to take in part of the neighbours' states, so its weight in the filled states can be too high.", "These states are calculated without spin–orbit coupling, which would split W 5d.", "The remaining notes are on the crystal's structure and ground state.", "Few compounds of Pa have been made, so a missing competing phase is likelier than usual.", "The gap in r²SCAN is typically 20 to 30% too narrow, by our tests."], "structure": {"cell": {"a": 7.526, "b": 10.609, "c": 7.48}, "sites": [["Pa", "4a", 0.0276, 0, 0], ["Pa", "8c", 0.2327, 0.2672, 0.7582], ["W", "4a", 0.5211, 0, 0], ["N", "4b", 0, 0.1256, 0.25], ["N", "4b", 0, 0.5677, 0.25], ["N", "4b", 0, 0.8614, 0.25], ["N", "8c", 0.1916, 0.3746, 0.0421], ["N", "8c", 0.2235, 0.3733, 0.482]], "relaxed_in": "r²SCAN", "starting_structure": "a calculated one from the Alexandria database"}, "values": {"filled_shells": {"Pa 6d": {"electrons_per_atom": 1.8, "centre_eV": -3.39, "lower_mark_eV": -6.2, "upper_mark_eV": -1.4}, "Pa 5f": {"electrons_per_atom": 1.6, "centre_eV": -1.75, "lower_mark_eV": -4.0, "upper_mark_eV": -0.5}, "W 5d": {"electrons_per_atom": 3.3, "centre_eV": -4.12, "lower_mark_eV": -5.4, "upper_mark_eV": -1.9}, "N 2p": {"electrons_per_atom": 3.8, "centre_eV": -2.55, "lower_mark_eV": -4.7, "upper_mark_eV": -0.6}}, "shares_within_0.3_eV_of_the_valence_band_top_percent": {"N 2p": 72, "Pa 5f": 17, "Pa 6d": 4, "W 5d": 2, "the rest": 5}, "shares_within_0.3_eV_of_the_conduction_band_bottom_percent": {"Pa 5f": 45, "W 5d": 38, "N 2p": 9, "Pa 6d": 5, "the rest": 3}, "shares_of_the_highest_filled_state_percent": {"N 2p": 79, "Pa 5f": 10, "Pa 6d": 5, "W 5d": 2, "the rest": 4}, "shares_of_the_lowest_empty_state_percent": {"W 5d": 54, "Pa 5f": 30, "N 2p": 7, "Pa 6d": 6, "the rest": 3}}, "ground_state": {"method": "r²SCAN", "program": "our DFT code", "energy_above_hull_meV_per_atom": 17, "magnetic_order": "none"}, "run_times": {"this_property": ["Our DFT code, r²SCAN single point with density of states (22 atoms, 4×4×4 k-mesh, 648-point k-mesh for the density of states): 2.1 min on 16 vCPUs (Intel Xeon)."]}}